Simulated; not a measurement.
{"step": "RuCl2* → RuCl* + Cl*", "face": "RuAl(110)", "about": "Part of a network of reactions for the thermal atomic layer deposition of RuAl on itself. The slab was cut from the crystal at rev-vdW-DF2's lattice (a = 2.993 Å), and is 6.3 Å thick, with its lowest 50% of atoms held and Al and Ru outermost. In rev-vdW-DF2 its surface energy is 42% above that of the lowest face that was tried, (100), at chemical potentials midway between those of the film's equilibria with its two neighbouring solids. In rev-vdW-DF2's tests of this slab with Cl, CO and an adatom, a finer k-mesh than the energies' moved an energy of adsorption by up to 0.007 eV (0.4%), a wider cell (where the site was the same) by 0.01 eV (0.6%), and more held layers by 0.05 eV (2.7%), where the percentages are of those energies' mean size. The clean slab has no moment in rev-vdW-DF2, but r²SCAN+rVV10 has a magnetic state that is 1 meV an atom lower, which isn't used.", "method": "Plane-wave PAW DFT in our DFT code. rev-vdW-DF2 made the structures and vibrations, from starts that learned potentials proposed, and r²SCAN+rVV10, optB88-vdW and RPBE are single points on those structures. optB88-vdW is close kin to rev-vdW-DF2, so their agreement shows little, and RPBE has no dispersion, so it binds large fragments too weakly. A star marks what is adsorbed. Each fragment is alone in its cell on a clean face, where a film that grows is crowded and rough. Energies are electronic, with no zero-point energy unless they say so. The slab is Al32Ru32, with its lowest 32 atoms held, in a cell of 1.01 nm² by 22.5 Å, with a dipole correction. Its k-mesh is 2×2 shifted for structures and 3×3 for energies, which are extrapolated from a Gaussian smearing of 0.2 eV. Each energy had a search for lower electronic states. rev-vdW-DF2's also tested for a magnet, and the other methods have spin only where it found one. Wavenumbers are with the slab held still, so by the reduced mass the stretch of a bond to one of its atoms is too low, by up to about half where that atom is much the lighter. Reactants and products are each at their lowest found, and apart, from runs that aren't among those timed here. Atoms count as bonded within 1.22 times the sum of their covalent radii plus 0.1 Å, and hollows of different stacking aren't told apart.", "search": "The learned potential PET-MAD began 18 scans and 40 guesses with the bonds half made, and refined the lowest, which it also tried at 24 other places. Another learned potential climbed from 32 copies of the lowest tops. DFT tried 2 of the lowest paths, and a lower one may exist. Moves between sites and conformers are taken to be faster than the step. One calculator jumped between all these structures, which is the likely cause of any warning on its trajectory's energy.", "known_errors": ["Against 15 barriers of small molecules on Ru, Rh, Ir and NiAl, derived from measurements (three are those of functionals that match molecular beams, one of them RPBE), the mean absolute error was 0.41 eV (46% of the mean size) in rev-vdW-DF2, 0.50 (55%) in r²SCAN+rVV10, 0.35 (39%) in optB88-vdW and 0.16 (18%) in RPBE. On average rev-vdW-DF2 put the 7 from the gas 0.56 eV (77%) too low, the 5 splittings on the surface 0.29 eV (31%) too low and the 3 recombinations 0.28 eV (22%) too high. In rev-vdW-DF2, 29 differences between them of over 0.2 eV (0.87 on average) were 58% off, and 86% had the right sign. So rev-vdW-DF2 missed our pass mark (0.2 eV and 25%, with differences under 50% off and 85% right in sign). RPBE met it. Trends between faces are barely tested. No measured case had a halogen, a precursor or a large ligand, or was on Mo or a silicide.", "In all 26 whole reactions that were checked against tabulated enthalpies (of metal halides, carbonyls and RuO₄), all four methods put the way from the gaseous precursor to the film too far uphill, by a mean 1.6 to 1.9 eV a molecule (47% to 57% of the mean size). Their spread doesn't show this error, and how it's shared among the steps is unknown.", "A random 162 steps were searched again on PET-MAD alone, about three times as hard and from another seed. In rev-vdW-DF2 its top was over 0.1 eV lower (about 14% of a typical barrier) in 24, and that much higher in 11. Only 10 of the lower ones were converged saddles that lead to the products, and those were at most 0.5 eV lower.", "As a test of the program alone, VASP made r²SCAN+rVV10 single points on the same structures for 1099 steps of smaller fragments without spin. Its barriers differed from our DFT code's by a mean 0.004 eV (0.6% of their mean size), and by at most 0.03."], "outcome": "The top is a saddle that was converged on DFT's forces, with a negative curvature along its mode. DFT relaxations from its two sides gave the structures before and after it. Those could stop at 0.05 eV/Å, so either may be a shelf and no true minimum.", "top_above_the_reactants_eV": {"rev-vdW-DF2": 0.41, "r²SCAN+rVV10": 0.38, "optB88-vdW": 0.41, "RPBE": 0.39, "range": "0.03 eV, 8% of their mean size (0.03 eV without RPBE)"}, "reaction_energy_eV": {"rev-vdW-DF2": -0.27, "r²SCAN+rVV10": -0.23, "optB88-vdW": -0.25, "RPBE": -0.36, "range": "0.13 eV, 47% of their mean size (0.04 eV without RPBE)", "signs": "agree"}, "rates": {"about": "By transition-state theory, at kT/h over the highest in free energy of the top and the two sides, with no tunnelling, diffusion or count of equivalent paths. Where two fragments meet, a constant is per site, and is to be multiplied by both coverages. The adsorbate's atoms vibrate harmonically on a rigid slab, with imaginary modes and those under 50 cm⁻¹ raised to that, which understates the entropy of what is loosely bound.", "°C": [200, 300, 400], "forward": {"rev-vdW-DF2_zero_point_change_to_the_top_eV": -0.01, "rev-vdW-DF2_prefactor_over_the_top_at_300_°C_per_s": "2.2e+12", "log10_rate_constant_per_s": {"rev-vdW-DF2": [8.0, 8.8, 9.3], "r²SCAN+rVV10": [8.4, 9.1, 9.6], "optB88-vdW": [8.1, 8.8, 9.4], "RPBE": [8.3, 9.0, 9.5], "range": [0.4, 0.3, 0.3], "range_without_RPBE": [0.4, 0.3, 0.3]}}, "backward": {"rev-vdW-DF2_zero_point_change_to_the_top_eV": 0.0, "rev-vdW-DF2_prefactor_over_the_top_at_300_°C_per_s": "9.7e+11", "log10_rate_constant_per_s": {"rev-vdW-DF2": [4.8, 6.0, 6.9], "r²SCAN+rVV10": [5.5, 6.7, 7.5], "optB88-vdW": [5.0, 6.2, 7.1], "RPBE": [4.1, 5.5, 6.4], "range": [1.4, 1.2, 1.1], "range_without_RPBE": [0.7, 0.7, 0.6]}}}, "in_rev-vdW-DF2": {"apart": {"RuCl2*": "Ru to 1 Al and 2 Ru; Cl to 1 Ru; Cl to 1 Al and 1 Ru", "RuCl*": "Ru to 2 Al and 2 Ru", "Cl*": "Cl to 1 Al and 2 Ru"}, "along_the_path": {"before": {"eV_against_the_top_on_the_structures_mesh": -0.02, "parting_Ru1–Cl3_Å": 2.72, "bonded": "Ru to 2 Al and 2 Ru; Cl to 1 Ru; Cl to 2 Ru"}, "top": {"eV_against_the_top_on_the_structures_mesh": 0.0, "parting_Ru1–Cl3_Å": 3.33, "bonded": "Ru to 2 Al and 2 Ru; Cl to 1 Ru; Cl to 2 Ru"}, "after": {"eV_against_the_top_on_the_structures_mesh": -0.06, "parting_Ru1–Cl3_Å": 4.05, "bonded": "Ru to 2 Al and 2 Ru; Cl to 1 Ru; Cl to 1 Al and 2 Ru"}}, "at_the_top": {"bonds_to_the_slab_Å": {"Ru1–Ru(s)": [2.27, 2.86], "Ru1–Al(s)": [2.33, 2.97], "Cl2–Ru(s)": [2.46], "Cl3–Ru(s)": [2.43, 2.46]}, "own_bonds_Å": {"Ru1–Cl2": 2.32}, "bader_charge_e": -1.23, "bader_charges_e": {"Ru1": -0.25, "Cl2": -0.47, "Cl3": -0.51}, "work_function_eV": {"clean": 4.91, "with_it": 5.04}, "d_band_centre_of_the_bonded_atoms_when_clean_eV": -0.83, "largest_move_of_a_slab_atom_Å": 0.28, "wavenumbers_cm-1": "30i 58 74 146 156 173 213 224 295", "structure_Å": "Ru1 0.00 0.00 1.69; Cl2 0.06 -2.13 2.61; Cl3 -3.10 1.15 2.06; Al(s) -1.30 -0.06 -0.24; Al(s) 0.50 2.44 0.08; Ru(s) -0.29 -2.41 0.18; Ru(s) 1.54 0.06 0.02; Ru(s) -2.03 2.34 0.18; Ru(s) -3.81 -0.03 0.06"}}, "run_times": ["a search for a fragment's poses with the learned potential PET-MAD (67 atoms): 330 s on 16 vCPUs (Intel Xeon).", "a search for a step's saddles with the learned potential PET-MAD (67 atoms): 666 s on 16 vCPUs (Intel Xeon).", "rev-vdW-DF2 search for a saddle and its ends in our DFT code, with the learned potential PET-MAD choosing the steps (67 atoms): 566 s on 16 vCPUs (Intel Xeon).", "rev-vdW-DF2 relaxation of a slab in our DFT code (64 atoms): 22 s on 16 vCPUs (AMD EPYC).", "rev-vdW-DF2 single point on a slab in our DFT code, with a search for lower electronic states, 3 runs (64 to 67 atoms): 40 to 566 s each on 16 vCPUs (AMD EPYC, Intel Xeon).", "r²SCAN+rVV10 single point on a slab in our DFT code, with a search for lower electronic states, 2 runs (64 to 67 atoms): 60 to 152 s each on 16 vCPUs (AMD EPYC).", "optB88-vdW single point on a slab in our DFT code, with a search for lower electronic states, 2 runs (64 to 67 atoms): 61 to 80 s each on 16 vCPUs (Intel Xeon).", "RPBE single point on a slab in our DFT code, with a search for lower electronic states, 2 runs (64 to 67 atoms): 22 to 24 s each on 16 vCPUs (AMD EPYC, Intel Xeon).", "searches for saddles and their ends with a learned potential, and not DFT (67 atoms): 13 s on one shared H100.", "rev-vdW-DF2 force constants of an adsorbate by finite differences in our DFT code (67 atoms): 481 s on 16 vCPUs (Intel Xeon)."]}